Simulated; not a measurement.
{"formula": "FePd6Cu", "space_group": "P4/mmm", "property": "phonon-limited electrical resistivity", "method": {"name": "Harmonic phonons and their coupling to each spin's electrons by linear response in PBEsol, without spin–orbit coupling, and then the Boltzmann equation with the spins held in the ground state's order, whose result our own script scales to the converged plasma energies", "program": "dft", "known_error": "It leaves out magnons and disorder of the spins, and in our tests it gave 0.24 to 0.79 times the measured resistivities of seven magnets that are ordered at 300 K, and Fe's current a polarisation of 21%, against 77% measured in a film (arXiv:2412.20531)."}, "notes": ["Its metals are perfectly ordered here, and a real alloy of them may not be. The resistivity is the ordered model's. Scattering by disorder is left out, and can far outweigh the phonons', so the disordered alloy's may be many times higher.", "The mesh of phonons stands for a supercell 11 Å wide.", "The resistivity that is given without an axis is the inverse of the conductivity's mean over directions, any mean free path is a mean too, and each plasma energy a root mean square.", "Magnons and disorder of the spins are left out. They add to the resistivity and mix the two spins' currents, the more so the nearer the ordering temperature is, which isn't calculated here.", "A magnet's phonons are interpolated plainly, with no correction from the mesh for the Fermi surface, which can put λ a fifth or more off.", "These numbers are for spins that are held in order, which can itself make directions differ. If the real crystal orders only below 300 K, or not at all, then at 300 K its current isn't polarised, and any disordered moments may scatter more than the phonons do.", "It's in PBEsol since we don't run r²SCAN's linear response on magnets.", "The remaining notes are on the crystal's structure and ground state.", "r²SCAN puts the magnetic metals Cr, Fe and Co too low in energy beside many of their compounds, so one that has been made can seem unstable, most of all where that element is among its competing phases.", "r²SCAN can give a metal moments that are too large, or that the real one lacks, and can choose the wrong order."], "caution": "Some of these results are doubtful; see the notes after them.", "values": {"resistivity_300K_microohm_cm": 6.3, "resistivity_by_axis_300K_microohm_cm": {"a": 6.1, "c": 6.6}, "current_weighted_mean_free_path_300K_nm": 24, "currents_spin_polarisation_towards_the_majority_percent": 67, "largest_size_of_that_polarisation_along_any_direction_percent": 76, "carriers_by_spin": {"majority": {"plasma_energy_eV": 4.9, "states_at_fermi_level_per_eV_per_atom": 0.4, "electron_phonon_coupling_lambda": 0.19, "transport_electron_phonon_coupling": 0.18}, "minority": {"plasma_energy_eV": 3.1, "states_at_fermi_level_per_eV_per_atom": 0.68, "electron_phonon_coupling_lambda": 0.33, "transport_electron_phonon_coupling": 0.36}}}, "structure": {"cell": {"a": 3.857, "c": 7.673}, "sites": [["Fe", "1a", 0, 0, 0], ["Pd", "1c", 0.5, 0.5, 0], ["Pd", "1d", 0.5, 0.5, 0.5], ["Pd", "4i", 0, 0.5, 0.2479], ["Cu", "1b", 0, 0, 0.5]], "relaxed_in": "r²SCAN", "starting_structure": "a calculated one from the Alexandria database"}, "ground_state": {"method": "r²SCAN", "program": "dft", "energy_above_hull_meV_per_atom": 25, "magnetic_order": "ferromagnetic"}, "notes_on_the_results": {"notes": ["The values aren't for the structure given, but for the one to which it relaxes again in PBEsol, where its volume is 2.6% smaller. The moments within its atoms' spheres are 17% below the ground state's, and its net moment is 4.42 μB per formula unit, against the ground state's 5.19.", "The current is shared between the spins by Ziman's formula, as if only phonons scattered, and no collision flipped a spin. Its polarisation is then +67% in the mean over directions, and runs from +62% to +76% with the direction.", "Any mean free path isn't scaled to the converged plasma energies, and its convergence wasn't checked. With an eighth of the points on the mesh for the Fermi surface, the resistivity differs by up to 5%. For a spin that carries much of the current, the density of states on the mesh for the Fermi surface is 4% above the converged one, so λ is probably about as much too high. The phonons' own mesh wasn't refined. At q = (0.5, 0, 0), q = (0.5, 0, 0.5), q = (0.5, 0.5, 0) and q = (0.5, 0.5, 0.5) in the reciprocal axes of the cell that is given, where a distortion would double the primitive cell, the phonons are merely interpolated, so an instability there could be missed."]}, "run_times": {"this_property": ["PBEsol single point, 2 runs (8 atoms, spin-polarised): 10 s (72 k-points) and 33 s (810 k-points) on 4 vCPUs (Intel Xeon).", "PBEsol relaxation (8 atoms, 384 k-points, spin-polarised, 5 steps): 29 s on 4 vCPUs (Intel Xeon).", "PBEsol DFPT electron–phonon coupling with its ground state and Boltzmann resistivity (8 atoms, 486 k-points, 18-point q-mesh, 9,216-point fine k- and q-mesh, spin-polarised): 36 min on 60 vCPUs (Intel Xeon).", "Together these used 36 vCPU-hours."]}}